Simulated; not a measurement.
{"material": "Cmcm ZrTe₅(010) on P-6m2 MoP(10-11)", "family": "joints between two conductors", "design": {"substrate": "MoP", "film": "ZrTe5", "fit": 1}, "method": "One abrupt interface between two stoichiometric slabs in vacuum, at 0 K, with the film strained to the substrate. Indices are on the axes of each space group's standard setting. Each crystal was relaxed beforehand in r²SCAN+rVV10 in VASP. The learned potential PET-MAD ranked its faces and endings, and with D3 chose the arrangement, and but for magnetic metals and some other magnets set the film's thinning and inner displacements and each slab's far face, which DFT holds as they are. r²SCAN+rVV10 in our DFT code (PAW, 480 eV, dipole correction) relaxed up to 6 Å on each side of the interface, and the same atoms of each slab alone, for up to three pairs of endings. The values are those of the pair with the highest work of separation less the cost of its two cuts, which is the potential's less what the bare slabs gain in DFT.", "check_against_measurements": {"summary": "The works were compared with published values for 30 pairs. The 6 pairs of solid elements, whose values rest on estimated surface energies, were 0.27 J/m² off (root mean square), but the 24 of a metal on a carbide, nitride or boride, mostly measured as liquid drops and then raised by 28% (the median by which the solid metals' calculated surface energies exceed their liquids' measured surface tensions), were 1.3 J/m² too high on average, and their differences hardly beat predicting none (1.15 against 1.26 J/m²). The work functions of 41 faces, nearly all of elements, were 0.31 eV off, and 0.11 eV too low on average. Works between other compounds, and the distance, are unchecked. About a fifth of the library was added after this comparison: most of its magnets, ordered alloys and semimetals, every crystal of over 24 atoms, and those with Pr, Nd or a noble gas.", "properties": {"work of separation": {"bar": "missed, with an error in a change of 1.18 J/m², against a bar of 0.45 and 1.44 for predicting no change", "least_change_taken_as_resolved": "1.45 J/m²"}, "contact potential": {"bar": "missed, with an error in a change of 0.41 eV, against a bar of 0.30 and 0.82 for predicting no change", "least_change_taken_as_resolved": "0.45 eV"}}}, "warnings": ["Nothing tests how far the two crystals would react in time, or whether this interface could be grown. Other faces, endings or oxygen contents can give very different values."], "caution": "Some of these results are doubtful; see the notes after them.", "substrate": {"formula": "MoP", "space_group": "P-6m2", "lattice_lengths_A": [3.229, 3.229, 3.18], "face": "(10-11)", "cells_in_the_ending": 1, "outer_planes_before_relaxing": "Mo, P at 0.4 Å, Mo at 2.1 Å, P at 2.5 Å", "on_the_relaxed_bare_face": "each element's outermost atom lies at a depth of 0.0 Å for P and 0.0 Å for Mo", "bare_work_function_eV": 4.4}, "film": {"formula": "ZrTe5", "space_group": "Cmcm", "lattice_lengths_A": [4.016, 14.85, 13.684], "face": "(010)", "cells_in_the_ending": 1, "outer_planes_before_relaxing": "Te₂, ZrTe at 1.6 Å, Te₂ at 2.1 Å", "on_the_relaxed_bare_face": "each element's outermost atom lies at a depth of 0.0 Å for Te and 1.7 Å for Zr", "note": "The lattice lengths are the unstrained crystal's, and the bare levels the strained film's.", "bare_work_function_eV": 4.52}, "fit": "3 cells of ZrTe₅(010) on 12 of MoP(10-11), with [100] along [5-72-3], in 164.1 Å² and 216 atoms; the film is strained by +0.3% and −0.7% in the plane and −0.2% along its normal", "values": {"work_of_separation_J_per_m2": 0.87, "shortest_distance_across_A": 2.64, "contact_potential_eV": 0.12}, "standard_errors": {"contact_potential_eV": 0.12}, "definitions": {"work_of_separation_J_per_m2": "The energy to part the interface into two relaxed slabs, with the film still strained.", "shortest_distance_across_A": "The shortest distance between an atom of the substrate and one of the film.", "contact_potential_eV": "The film's work function less the substrate's, on the bare faces that join.", "standard_errors": "Rough allowances for tied endings, a field in a slab, charge in r²SCAN's bands or a semimetal's gap on the k-mesh. They aren't statistical, and leave out the method's own error."}, "search": ["the learned potential PET-MAD, with D3's dispersion, relaxed 32 placings, and has a work of separation of 1.00 J/m² for this one", "MoP ends, before relaxing and in one cell of its face, in Mo, P at 0.4 Å, Mo at 2.1 Å, P at 2.5 Å", "ZrTe₅ ends, before relaxing and in one cell of its face, in Te₂, ZrTe at 1.6 Å, Te₂ at 2.1 Å"], "other_endings": [], "bonding": "shortest distance across 2.64 Å (Te–Mo, the film's atom first); contacts within 1.17 times their covalent radii and 0.7 Å of both atoms' shortest: Te–Mo 8.5 per nm² at 2.64–3.35 Å, Te–P 1.8 per nm² at 2.69–2.84 Å", "structure": {"cell_A": [[11.302, 4.235, 0.0], [-4.844, 12.704, 0.0], [0.0, 0.0, 38.4]], "symbols": "P Mo P Mo P Mo P Mo P Mo P Mo P Mo P Mo P Mo P Mo P Mo P Mo P Mo P Mo P Mo P Mo P Mo P Mo P Mo P Mo P Mo P Mo P Mo P Mo P Mo P Mo P Mo P Mo P Mo P Mo P Mo P Mo P Mo P Mo P Mo P Mo P Mo P Mo P Mo P Mo P Mo P Mo P Mo P Mo P Mo P Mo P Mo P Mo P Mo P Mo P Mo P Mo P Mo P Mo P Mo P Mo P Mo P Mo P Mo P Mo P Mo P Mo P Mo P Mo P Mo P Mo P Mo P Mo P Mo P Mo P Mo P Mo Te Te Te Zr Te Te Te Te Zr Te Te Te Te Te Te Zr Te Te Te Te Zr Te Te Te Te Te Te Zr Te Te Te Te Zr Te Te Te Te Te Te Zr Te Te Te Te Zr Te Te Te Te Te Te Zr Te Te Te Te Zr Te Te Te Te Te Te Zr Te Te Te Te Zr Te Te Te", "substrate_atoms": 144, "positions_from_the_learned_potential_A": [[-0.0, 9.64, 6.52], [-0.0, 12.09, 7.03], [-1.62, 11.44, 8.66], [-0.0, 9.61, 9.02], [-1.62, 9.01, 10.75], [-1.62, 11.43, 11.11], [0.01, 10.81, 12.86], [-1.61, 9.01, 13.2], [-1.59, 12.62, 14.91], [0.02, 10.82, 15.3], [-1.59, 10.19, 17.12], [8.09, 12.65, 17.28], [1.61, 13.88, 6.52], [6.46, 3.62, 7.03], [4.84, 2.97, 8.66], [1.61, 13.84, 9.02], [-0.0, 13.24, 10.75], [4.84, 2.96, 11.11], [1.61, 15.06, 12.82], [0.01, 13.24, 13.18], [4.85, 4.18, 14.97], [1.63, 15.05, 15.23], [0.07, 14.38, 16.94], [-1.64, 12.7, 17.3], [1.61, 5.41, 6.52], [1.61, 7.85, 7.03], [-0.0, 7.21, 8.66], [1.61, 5.37, 9.02], [-0.0, 4.77, 10.75], [-0.0, 7.19, 11.11], [1.62, 6.59, 12.87], [-0.0, 4.78, 13.2], [0.02, 8.39, 14.97], [1.64, 6.58, 15.33], [0.03, 5.94, 17.19], [9.71, 8.37, 17.23], [3.23, 9.64, 6.52], [3.23, 12.09, 7.03], [1.61, 11.44, 8.66], [3.23, 9.61, 9.02], [1.61, 9.01, 10.75], [1.61, 11.43, 11.11], [3.23, 10.81, 12.87], [1.62, 9.0, 13.22], [1.63, 12.59, 14.93], [3.24, 10.8, 15.33], [1.65, 10.16, 17.22], [0.01, 8.37, 17.27], [4.84, 13.88, 6.52], [4.84, 16.32, 7.03], [3.23, 15.67, 8.66], [4.84, 13.84, 9.02], [3.23, 13.24, 10.75], [3.23, 15.66, 11.11], [4.84, 15.05, 12.81], [3.22, 13.23, 13.17], [8.05, 4.2, 14.86], [4.82, 15.06, 15.19], [3.27, 14.44, 16.98], [1.64, 12.62, 17.33], [-1.62, 13.88, 6.52], [3.23, 3.62, 7.03], [1.61, 2.97, 8.66], [-1.62, 13.84, 9.02], [-3.23, 13.24, 10.75], [1.61, 2.96, 11.11], [3.23, 2.36, 12.84], [-3.22, 13.25, 13.18], [1.62, 4.17, 14.94], [3.23, 2.34, 15.25], [1.48, 1.64, 16.92], [6.39, 16.69, 17.25], [4.84, 5.41, 6.52], [4.84, 7.85, 7.03], [3.23, 7.21, 8.66], [4.84, 5.37, 9.02], [3.23, 4.77, 10.75], [3.23, 7.19, 11.11], [4.84, 6.6, 12.89], [3.23, 4.78, 13.21], [3.24, 8.39, 15.02], [4.85, 6.58, 15.36], [3.22, 5.93, 17.25], [1.62, 4.06, 17.25], [6.46, 9.64, 6.52], [6.46, 12.09, 7.03], [4.84, 11.44, 8.66], [6.46, 9.61, 9.02], [4.84, 9.01, 10.75], [4.84, 11.43, 11.11], [6.46, 10.82, 12.88], [4.84, 9.01, 13.23], [4.83, 12.6, 14.87], [6.47, 10.84, 15.33], [4.88, 10.15, 17.3], [3.24, 8.33, 17.41], [-3.23, 9.64, 6.52], [-3.23, 12.09, 7.03], [6.46, 15.67, 8.66], [-3.23, 9.61, 9.02], [6.46, 13.24, 10.75], [6.46, 15.66, 11.11], [-3.22, 10.82, 12.85], [6.47, 13.25, 13.18], [6.45, 16.87, 14.88], [-3.21, 10.84, 15.27], [6.37, 14.28, 16.86], [4.8, 12.54, 17.18], [8.07, 5.41, 6.52], [8.07, 7.85, 7.03], [6.46, 7.21, 8.66], [8.07, 5.37, 9.02], [6.46, 4.77, 10.75], [6.46, 7.19, 11.11], [8.06, 6.6, 12.85], [6.44, 4.78, 13.18], [6.46, 8.42, 15.01], [8.06, 6.6, 15.28], [6.49, 6.0, 17.2], [4.84, 4.06, 17.34], [-1.62, 5.41, 6.52], [-1.62, 7.85, 7.03], [8.07, 11.44, 8.66], [-1.62, 5.37, 9.02], [8.07, 9.01, 10.75], [8.07, 11.43, 11.11], [-1.62, 6.59, 12.87], [8.06, 9.02, 13.2], [8.09, 12.63, 14.96], [-1.6, 6.61, 15.31], [8.15, 10.24, 17.25], [6.56, 8.39, 17.36], [-0.0, 1.17, 6.52], [-0.0, 3.62, 7.03], [9.68, 7.21, 8.66], [-0.0, 1.14, 9.02], [9.68, 4.77, 10.75], [9.69, 7.19, 11.11], [-0.0, 2.36, 12.83], [9.68, 4.79, 13.16], [9.66, 8.43, 14.94], [-0.04, 2.35, 15.24], [9.65, 5.98, 17.1], [8.14, 4.12, 17.18], [0.96, 8.42, 31.88], [1.93, 5.84, 31.87], [0.9, 14.21, 30.47], [-0.44, 6.43, 30.19], [2.96, 3.15, 29.78], [-0.07, 11.12, 29.79], [4.23, 5.49, 28.6], [2.43, 10.19, 28.61], [-0.97, 13.49, 28.24], [1.44, 7.15, 27.96], [1.39, 12.91, 26.55], [5.27, 2.78, 26.56], [-0.93, 7.72, 24.47], [0.05, 5.15, 24.48], [-0.89, 13.37, 23.12], [1.46, 7.11, 22.82], [1.11, 2.46, 22.47], [-1.93, 10.4, 22.38], [2.38, 4.82, 21.28], [0.59, 9.35, 21.26], [1.03, 14.14, 20.99], [-0.42, 6.5, 20.55], [-0.13, 11.95, 19.42], [3.14, 2.39, 19.07], [4.73, 9.83, 31.88], [5.7, 7.25, 31.87], [4.67, 15.63, 30.47], [3.33, 7.84, 30.19], [6.72, 4.56, 29.78], [3.7, 12.53, 29.79], [8.0, 6.9, 28.6], [6.19, 11.6, 28.61], [2.8, 14.9, 28.24], [5.21, 8.56, 27.96], [5.16, 14.32, 26.55], [9.04, 4.19, 26.56], [2.84, 9.13, 24.47], [3.82, 6.56, 24.48], [2.91, 14.96, 23.06], [5.22, 8.53, 22.83], [4.82, 3.78, 22.54], [1.84, 11.79, 22.57], [6.05, 6.18, 21.38], [4.37, 10.87, 21.41], [4.67, 15.67, 20.69], [3.3, 8.03, 20.35], [3.44, 13.12, 19.46], [6.76, 3.72, 19.42], [8.49, 11.24, 31.88], [9.47, 8.66, 31.87], [-2.87, 12.8, 30.47], [7.1, 9.25, 30.19], [10.49, 5.97, 29.78], [7.46, 13.94, 29.79], [0.47, 4.08, 28.6], [-1.34, 8.78, 28.61], [6.56, 16.31, 28.24], [8.97, 9.98, 27.96], [-2.37, 11.5, 26.55], [1.5, 1.36, 26.56], [6.61, 10.54, 24.47], [7.59, 7.97, 24.48], [6.56, 16.42, 22.96], [8.97, 10.01, 22.8], [8.62, 5.24, 22.43], [5.64, 13.37, 22.39], [9.8, 7.77, 21.22], [8.08, 12.25, 21.14], [-2.66, 12.87, 20.85], [7.05, 9.01, 20.39], [-4.04, 10.74, 19.3], [-0.34, 1.01, 19.6]], "relaxed_positions_A": [[-0.0, 9.64, 6.52], [-0.0, 12.09, 7.03], [-1.62, 11.44, 8.66], [-0.0, 9.61, 9.02], [-1.62, 9.01, 10.75], [-1.62, 11.43, 11.11], [0.0, 10.83, 12.87], [-1.61, 9.03, 13.2], [-1.6, 12.67, 14.93], [0.01, 10.86, 15.31], [-1.58, 10.23, 17.15], [8.08, 12.7, 17.32], [1.61, 13.88, 6.52], [6.46, 3.62, 7.03], [4.84, 2.97, 8.66], [1.61, 13.84, 9.02], [-0.0, 13.24, 10.75], [4.84, 2.96, 11.11], [1.61, 15.08, 12.84], [0.01, 13.26, 13.19], [4.84, 4.22, 14.96], [1.64, 15.09, 15.25], [0.06, 14.42, 16.98], [-1.66, 12.75, 17.35], [1.61, 5.41, 6.52], [1.61, 7.85, 7.03], [-0.0, 7.21, 8.66], [1.61, 5.37, 9.02], [-0.0, 4.77, 10.75], [-0.0, 7.19, 11.11], [1.61, 6.61, 12.88], [-0.01, 4.8, 13.2], [0.01, 8.42, 14.96], [1.63, 6.62, 15.34], [0.03, 5.95, 17.22], [9.69, 8.43, 17.25], [3.23, 9.64, 6.52], [3.23, 12.09, 7.03], [1.61, 11.44, 8.66], [3.23, 9.61, 9.02], [1.61, 9.01, 10.75], [1.61, 11.43, 11.11], [3.22, 10.83, 12.88], [1.62, 9.03, 13.22], [1.62, 12.65, 14.94], [3.22, 10.85, 15.34], [1.62, 10.19, 17.25], [0.0, 8.4, 17.27], [4.84, 13.88, 6.52], [4.84, 16.32, 7.03], [3.23, 15.67, 8.66], [4.84, 13.84, 9.02], [3.23, 13.24, 10.75], [3.23, 15.66, 11.11], [4.84, 15.07, 12.81], [3.21, 13.25, 13.18], [8.06, 4.24, 14.85], [4.81, 15.09, 15.2], [3.26, 14.49, 17.01], [1.66, 12.66, 17.36], [-1.62, 13.88, 6.52], [3.23, 3.62, 7.03], [1.61, 2.97, 8.66], [-1.62, 13.84, 9.02], [-3.23, 13.24, 10.75], [1.61, 2.96, 11.11], [3.23, 2.37, 12.85], [-3.22, 13.26, 13.18], [1.61, 4.21, 14.94], [3.22, 2.38, 15.27], [1.49, 1.71, 16.96], [6.37, 16.73, 17.29], [4.84, 5.41, 6.52], [4.84, 7.85, 7.03], [3.23, 7.21, 8.66], [4.84, 5.37, 9.02], [3.23, 4.77, 10.75], [3.23, 7.19, 11.11], [4.83, 6.62, 12.89], [3.23, 4.79, 13.2], [3.23, 8.44, 15.01], [4.85, 6.62, 15.36], [3.25, 5.97, 17.23], [1.63, 4.12, 17.28], [6.46, 9.64, 6.52], [6.46, 12.09, 7.03], [4.84, 11.44, 8.66], [6.46, 9.61, 9.02], [4.84, 9.01, 10.75], [4.84, 11.43, 11.11], [6.46, 10.84, 12.88], [4.84, 9.03, 13.23], [4.84, 12.64, 14.86], [6.46, 10.87, 15.33], [4.85, 10.19, 17.29], [3.22, 8.4, 17.41], [-3.23, 9.64, 6.52], [-3.23, 12.09, 7.03], [6.46, 15.67, 8.66], [-3.23, 9.61, 9.02], [6.46, 13.24, 10.75], [6.46, 15.66, 11.11], [-3.22, 10.84, 12.86], [6.48, 13.26, 13.18], [6.45, 16.9, 14.89], [-3.21, 10.88, 15.3], [6.38, 14.34, 16.89], [4.8, 12.61, 17.19], [8.07, 5.41, 6.52], [8.07, 7.85, 7.03], [6.46, 7.21, 8.66], [8.07, 5.37, 9.02], [6.46, 4.77, 10.75], [6.46, 7.19, 11.11], [8.06, 6.61, 12.86], [6.43, 4.8, 13.19], [6.45, 8.46, 15.0], [8.06, 6.63, 15.29], [6.47, 6.03, 17.18], [4.87, 4.1, 17.36], [-1.62, 5.41, 6.52], [-1.62, 7.85, 7.03], [8.07, 11.44, 8.66], [-1.62, 5.37, 9.02], [8.07, 9.01, 10.75], [8.07, 11.43, 11.11], [-1.62, 6.61, 12.87], [8.06, 9.03, 13.2], [8.09, 12.66, 14.96], [-1.61, 6.64, 15.31], [8.11, 10.27, 17.24], [6.51, 8.44, 17.35], [-0.0, 1.17, 6.52], [-0.0, 3.62, 7.03], [9.68, 7.21, 8.66], [-0.0, 1.14, 9.02], [9.68, 4.77, 10.75], [9.69, 7.19, 11.11], [-0.0, 2.38, 12.84], [9.69, 4.8, 13.16], [9.66, 8.47, 14.94], [-0.05, 2.38, 15.27], [9.64, 6.02, 17.13], [8.13, 4.17, 17.18], [0.96, 8.44, 32.02], [1.93, 5.86, 32.01], [0.9, 14.24, 30.61], [-0.44, 6.45, 30.33], [2.95, 3.18, 29.92], [-0.08, 11.14, 29.93], [4.23, 5.52, 28.74], [2.42, 10.21, 28.75], [-0.98, 13.51, 28.38], [1.44, 7.18, 28.09], [1.39, 12.93, 26.69], [5.27, 2.8, 26.69], [-0.93, 7.74, 24.61], [0.05, 5.17, 24.62], [-0.9, 13.5, 23.14], [1.45, 7.14, 22.97], [1.15, 2.45, 22.56], [-1.91, 10.43, 22.45], [2.37, 4.87, 21.39], [0.62, 9.37, 21.35], [1.03, 14.18, 20.95], [-0.41, 6.48, 20.7], [-0.11, 11.97, 19.45], [3.14, 2.46, 19.15], [4.72, 9.85, 32.02], [5.7, 7.27, 32.01], [4.66, 15.65, 30.61], [3.32, 7.86, 30.33], [6.72, 4.59, 29.92], [3.69, 12.55, 29.93], [8.0, 6.93, 28.74], [6.19, 11.62, 28.75], [2.79, 14.93, 28.38], [5.2, 8.59, 28.09], [5.16, 14.34, 26.69], [9.03, 4.21, 26.69], [2.84, 9.16, 24.61], [3.82, 6.58, 24.62], [2.91, 14.98, 23.06], [5.22, 8.55, 22.98], [4.9, 3.82, 22.58], [1.84, 11.84, 22.61], [6.08, 6.27, 21.43], [4.37, 10.84, 21.47], [4.68, 15.72, 20.69], [3.32, 7.98, 20.43], [3.45, 13.16, 19.5], [6.8, 3.78, 19.44], [8.49, 11.26, 32.02], [9.46, 8.68, 32.01], [-2.87, 12.83, 30.61], [7.09, 9.28, 30.33], [10.49, 6.0, 29.92], [7.46, 13.96, 29.93], [0.46, 4.11, 28.74], [-1.34, 8.8, 28.75], [6.56, 16.34, 28.38], [8.97, 10.0, 28.09], [-2.38, 11.52, 26.69], [1.5, 1.39, 26.69], [6.61, 10.57, 24.61], [7.58, 8.0, 24.62], [6.6, 16.37, 23.0], [8.97, 10.02, 22.96], [8.66, 5.28, 22.49], [5.6, 13.39, 22.45], [9.83, 7.79, 21.37], [8.09, 12.27, 21.28], [-2.63, 12.89, 20.85], [7.03, 9.18, 20.58], [-4.03, 10.76, 19.34], [-0.27, 1.09, 19.65]], "largest_force_eV_per_A": 0.051}, "notes_on_the_results": {"warnings": ["ZrTe₅ has few states at its Fermi level, which its faces, strain or doping can therefore move, and it's calculated without spin–orbit coupling. On this k-mesh its slab shows a gap of 0.25 eV, within which that level is unsure, and the standard errors allow half of it."]}, "run_times": ["structure search with the learned potential PET-MAD and D3 (216 atoms): 368 s on 16 vCPUs (AMD EPYC).", "r²SCAN+rVV10 relaxation of a slab in our DFT code, 3 runs (72 to 216 atoms): 97 to 933 s each on 16 vCPUs (AMD EPYC, Intel Xeon).", "r²SCAN+rVV10 single point of a slab in our DFT code (216 atoms): 785 s on 60 vCPUs (Intel Xeon).", "r²SCAN+rVV10 single point of a slab in our DFT code, 2 runs (72 to 144 atoms): 176 to 385 s each on 16 vCPUs (Intel Xeon)."]}